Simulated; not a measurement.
{"formula": "Fe2Pd8As", "space_group": "C2/m", "property": "relaxed structure and formation energy", "method": {"name": "r²SCAN", "program": "dft", "known_error": "On magnetic metals in our tests, it missed measured formation enthalpies by 0.08 eV per atom and volumes by 2% on average. Its competing phases and elements may have used any of our builds. Put on one zero, their energies agreed within 0.13 meV per atom in nine of ten, but about one magnetic run in fifty ended in another state."}, "notes": ["A learned potential took the relaxation's first steps, and DFT finished it. No distortion of lower symmetry was looked for, except any that an order of spins or orbitals brings, so the crystal may be unstable against one.", "The hull is built from a list of measured and predicted phases of these elements, in the same method. Most of those were relaxed by a learned potential and then loosely by DFT, which in a few left the potential's cell as it was.", "In our tests the cohesive energies of 22 transition metals missed by 0.4 eV per atom on average, and a compound carries its elements' errors in proportion.", "The states at the Fermi level are averaged over about 0.1 eV.", "A label such as Pd1 counts that element's sites, in the structure's order.", "Our list of phases has no other structure of this formula, so none was compared.", "r²SCAN puts the magnetic metals Cr, Fe and Co too low in energy beside many of their compounds, so one that has been made can seem unstable, most of all where that element is among its competing phases. In our tests, the formation energies of CoSb, Co₂P, Zr₂Co, HfCo₂, FeGe, FeSi and Cr₃Si lay about 0.1 to 0.2 eV per atom above measured ones, but those of Pt's alloys with Cr or Fe (CrPt₃, FePt, FePt₃ and Fe₃Pt) lay about as far below.", "r²SCAN can give a metal moments that are too large, or that the real one lacks, and can choose the wrong order."], "structure": {"cell": {"a": 13.809, "b": 4.082, "c": 5.888, "beta": 102.85}, "sites": [["Fe", "4i", 0.2836, 0, 0.3419], ["Pd", "4i", 0.097, 0, 0.4583], ["Pd", "4i", 0.1717, 0, 0.9278], ["Pd", "4i", 0.337, 0, 0.7718], ["Pd", "4i", 0.462, 0, 0.2459], ["As", "2a", 0, 0, 0]], "relaxed_in": "r²SCAN", "before_relaxation": {"source": "a calculated one from the Alexandria database", "space_group": "C2/m", "cell": {"a": 13.952, "b": 4.066, "c": 5.973, "beta": 102.76}, "sites": [["Fe", "4i", 0.2822, 0, 0.3456], ["Pd", "4i", 0.0972, 0, 0.4602], ["Pd", "4i", 0.1739, 0, 0.9254], ["Pd", "4i", 0.3404, 0, 0.7766], ["Pd", "4i", 0.4614, 0, 0.2482], ["As", "2a", 0, 0, 0]]}}, "values": {"formation_energy_eV_per_atom": -0.185, "energy_above_hull_meV_per_atom": 64, "cohesive_energy_eV_per_atom": 4.28, "band_gap_eV": 0.0, "states_at_fermi_level_per_eV_per_atom": 0.53, "unenhanced_sommerfeld_coefficient_mJ_per_K2_per_mol_of_atoms": 1.26, "density_g_per_cm3": 10.65, "volume_Å3_per_atom": 14.71, "magnetic_order": "ferromagnetic", "kind_of_order_is_decided_in_this_method": true, "net_moment_μB_per_formula_unit": 8.34, "dimensions_of_bonding": 3, "is_polar": false, "nearest_neighbours_Å": {"Fe–Pd": 2.47, "Pd–As": 2.5, "Pd–Pd": 2.64}, "neighbours": {"Fe": "10 Pd at 2.47 to 2.81 Å and 2 Fe at 3.04 Å [cuboctahedron]", "Pd1": "8 Pd at 2.72 to 2.91 Å, 3 Fe (2 at 2.72 and 1 at 2.81 Å) and 1 As at 2.73 Å", "Pd2": "1 As at 2.50 Å, 3 Fe (1 at 2.58 and 2 at 2.74 Å) and 8 Pd at 2.64 to 2.96 Å", "Pd3": "3 Fe (1 at 2.47 and 2 at 2.63 Å), 7 Pd at 2.64 to 2.94 Å and 2 As at 3.11 Å", "Pd4": "2 As at 2.62 Å, 1 Fe at 2.65 Å and 9 Pd at 2.79 to 2.94 Å", "As": "12 Pd (8 at 2.50 to 2.73 and 4 at 3.11 Å)"}, "lowest_mixture_of_other_formulas": [{"formula": "FePd5As", "space_group": "P4/mmm", "share_of_atoms": 0.636, "formation_energy_eV_per_atom": -0.3, "structure_is_from": "OQMD"}, {"formula": "Fe2Pd7", "space_group": "Fmmm", "share_of_atoms": 0.273, "formation_energy_eV_per_atom": -0.157, "structure_is_by_analogy": true}, {"formula": "FePd2", "space_group": "I4/mmm", "share_of_atoms": 0.091, "formation_energy_eV_per_atom": -0.161, "structure_is_from": "Alexandria"}], "energy_above_that_mixture_meV_per_atom": 64}, "notes_on_the_results": {"notes": ["The formation energy is relative to ferromagnetic bcc Fe, fcc Pd (ferromagnetic in r²SCAN, unlike the real metal; the moments lower that metal by about 10 meV per Pd atom) and black As (not its usual form)."]}, "run_times": {"relaxation_and_ground_state": ["The learned potential PET-OMat, first guess at the structure, which DFT may not use (11 atoms): 8 s on 4 vCPUs (Intel Xeon).", "r²SCAN single point, 2 runs (11 atoms): 27 s (280 k-points, light settings) and 28 s (72 k-points, spin-polarised) on 4 vCPUs (Intel Xeon).", "r²SCAN single point, 21 runs (spin-polarised): from 11 s (11 atoms, 280 k-points, light settings) to 1.7 min (44 atoms, 160 k-points) on 16 vCPUs, summing to 10 min.", "r²SCAN relaxation, 3 runs (spin-polarised): from 25 s (11 atoms, 240 k-points, 6 steps) to 4.1 min (44 atoms, 160 k-points, 5 steps) on 16 vCPUs (AMD EPYC), summing to 5.1 min.", "r²SCAN single point with band energies (11 atoms, 640 k-points, bands at 398 k-points, spin-polarised): 50 s on 16 vCPUs (AMD EPYC).", "Together these used 4.4 vCPU-hours."]}}